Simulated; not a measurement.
{"formula": "CaY2Sn2", "space_group": "P4/mbm", "property": "relaxed structure and formation energy", "method": {"name": "r²SCAN", "program": "dft", "known_error": "On alloys and other crystals with few anions or none in our tests, it missed measured formation enthalpies by 0.05 eV per atom and volumes by 1.5% on average. Its competing phases and elements may have used any of our builds. Put on one zero, their energies agreed within 0.13 meV per atom in nine of ten, but about one magnetic run in fifty ended in another state."}, "notes": ["A learned potential took the relaxation's first steps, and DFT finished it. No distortion of lower symmetry was looked for, except any that an order of spins or orbitals brings, so the crystal may be unstable against one.", "The values with spin–orbit coupling rest on a further run, with no atom moved. All the others leave it out.", "The hull is built from a list of measured and predicted phases of these elements, in the same method. Most of those were relaxed by a learned potential and then loosely by DFT, which in a few left the potential's cell as it was.", "In our tests the cohesive energies of 22 transition metals missed by 0.4 eV per atom on average, and a compound carries its elements' errors in proportion.", "The states at the Fermi level are averaged over about 0.1 eV.", "Our list of phases has no other structure of this formula, so none was compared.", "r²SCAN puts grey tin, the reference for Sn, about 0.1 eV per atom too far below white tin, the metal (against the real difference in Mehl et al., arXiv:2010.07168). So a metal's formation energy can be about 0.1 eV too high for each Sn atom, as our fit to measured intermetallics also finds, with a wide scatter. That changes its energy above the hull only where elemental Sn is a competing phase."], "structure": {"cell": {"a": 8.029, "c": 4.497}, "sites": [["Y", "4g", 0.1747, 0.6747, 0], ["Ca", "2b", 0, 0, 0.5], ["Sn", "4h", 0.3738, 0.8738, 0.5]], "relaxed_in": "r²SCAN", "before_relaxation": {"source": "a guess, made by putting other elements into a structure that a learned potential had relaxed, and scaling its cell", "space_group": "P4/mbm", "cell": {"a": 7.851, "c": 4.67}, "sites": [["Y", "4g", 0.1743, 0.6743, 0], ["Ca", "2b", 0, 0, 0.5], ["Sn", "4h", 0.3681, 0.8681, 0.5]]}}, "values": {"formation_energy_eV_per_atom": -0.763, "energy_above_hull_meV_per_atom": 87, "cohesive_energy_eV_per_atom": 4.13, "band_gap_eV": 0.0, "states_at_fermi_level_per_eV_per_atom": 0.39, "unenhanced_sommerfeld_coefficient_mJ_per_K2_per_mol_of_atoms": 0.92, "density_g_per_cm3": 5.22, "volume_Å3_per_atom": 28.98, "magnetic_order": "none", "formation_energy_with_spin_orbit_eV_per_atom": -0.765, "band_gap_with_spin_orbit_eV": 0.0, "states_at_fermi_level_with_spin_orbit_per_eV_per_atom": 0.39, "dimensions_of_bonding": 3, "is_polar": false, "nearest_neighbours_Å": {"Sn–Sn": 2.87, "Ca–Sn": 3.17, "Y–Sn": 3.19}, "neighbours": {"Y": "6 Sn (2 at 3.19 and 4 at 3.32 Å) and 4 Ca at 3.72 Å", "Ca": "4 Sn at 3.17 Å and 8 Y at 3.72 Å", "Sn": "1 Sn at 2.87 Å, 2 Ca at 3.17 Å and 6 Y (2 at 3.19 and 4 at 3.32 Å)"}, "shortest_distances_of_other_pairs_Å": {"Y–Y": 3.97}, "lowest_mixture_of_other_formulas": [{"formula": "Y4Sn3", "space_group": "I-43d", "share_of_atoms": 0.7, "formation_energy_eV_per_atom": -0.887, "structure_is_by_analogy": true}, {"formula": "Ca2Sn", "space_group": "Pnma", "share_of_atoms": 0.3, "formation_energy_eV_per_atom": -0.766, "structure_is_from": "the Materials Project"}], "energy_above_that_mixture_meV_per_atom": 87}, "notes_on_the_results": {"notes": ["The formation energy is relative to fcc Ca, hcp Y (ferromagnetic in r²SCAN, unlike the real metal; the moments lower that metal by about 40 meV per Y atom) and grey Sn.", "No lower state came from starting with parallel or opposed spins."]}, "run_times": {"relaxation_and_ground_state": ["The learned potential PET-MAD, first guess at the structure, which DFT may not use (10 atoms): 18 s on 4 vCPUs (AMD EPYC).", "r²SCAN single point, 8 runs (10 atoms): from 9 s (108 k-points, light settings) to 61 s (108 k-points, spin-polarised, light settings) on 4 vCPUs (AMD EPYC), summing to 2.8 min.", "r²SCAN single point, 3 runs (20 atoms, 54 k-points, spin-polarised, light settings): 8 to 14 s each on 16 vCPUs (AMD EPYC), summing to 32 s.", "r²SCAN relaxation (10 atoms, 160 k-points, 5 steps): 10 s on 16 vCPUs (AMD EPYC).", "r²SCAN single point with band energies (10 atoms, 160 k-points, bands at 103 k-points): 9 s on 16 vCPUs (AMD EPYC).", "r²SCAN single point with density of states (10 atoms, 64 k-points, 512-point k-mesh for the density of states): 23 s on 4 vCPUs (AMD EPYC).", "r²SCAN+SOC single point with density of states (10 atoms, 64 k-points, 512-point k-mesh for the density of states): 22 s on 16 vCPUs (AMD EPYC).", "Together these used 33 vCPU-minutes."]}}